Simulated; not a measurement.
{"title": "SbH₃(g) → SbH₂* + H*, at the two atoms of the upper terrace's last dimer (bare Si and bare Si) on Si(001)-2×1 with rebonded SB steps", "sort": "dissociative adsorption", "process": "epitaxy on Si from the vapour, or its doping, pretreatment or contamination", "equation": "SbH₃(g) → SbH₂* + H*", "surface": "Si(001)-2×1 with rebonded SB steps: a strip of the top layer, three dimers long, that repeats every eight surface spacings. The steps cross its dimer rows, and the lower terrace's first atoms are bonded to their edges. It is clean. The site is the two atoms of the upper terrace's last dimer (Si and Si), which are bare. In the equation, * marks a group on the surface.", "molecules": ["stibine"], "series": [{"series": "dissociative adsorption, as the reaction changes (crystal: Si; face: (001)-2×1 with rebonded SB steps; cover of the other sites: none; at the two atoms of the upper terrace's last dimer (bare Si and bare Si))", "what_changes": "the reaction", "here": "SbH₃(g) → SbH₂* + H*"}, {"series": "dissociative adsorption, as the site changes (reaction: SbH₃(g) → SbH₂* + H*; crystal: Si; face: (001)-2×1 with rebonded SB steps; cover of the other sites: none)", "what_changes": "the site", "here": "at the two atoms of the upper terrace's last dimer (bare Si and bare Si)"}, {"series": "dissociative adsorption, as the cover of the other sites changes (reaction: SbH₃(g) → SbH₂* + H*; crystal: Si; face: (001)-2×1 with rebonded SB steps; at the two atoms of the upper terrace's last dimer (bare Si and bare Si))", "what_changes": "the cover of the other sites", "here": "none"}], "method": {"slab": "The slab has 7 atomic layers, and was built at the bulk's r²SCAN+rVV10 lattice constants. Its lowest two layers are held, as is the underside's ending of H. The top's reconstruction and cover were chosen, and weren't tested against others. For this record DFT relaxed all but the 128 held atoms of the slab's 268 (Si₂₀₄H₆₄), in a periodic cell of 15.37 by 30.75 Å at 90° (4.73 nm²) that is 25 Å high.", "dft": "Plane-wave PAW DFT in our DFT code, with a cutoff of 510 eV (around which the plane waves fade out), the single k-point (0.25, 0.25), Gaussian smearing of 0.02 eV and a dipole correction. Each gas is one molecule in a box, at the same cutoff. Structures were converged on r²SCAN+rVV10's own forces, to 0.03 eV/Å unless a doubt says otherwise, by our optimiser, in which a learned potential only chooses the next point. Each energy is then a single point with a search for lower electronic states, magnetic ones included. The values in HSE06-D3(BJ), rev-vdW-DF2 and RPBE are such single points on r²SCAN+rVV10's structures, and not those methods' own minima or saddles. RPBE has no dispersion term, so can put a state that dispersion binds, as it does a large adsorbed molecule, far too high.", "search": "Paths were searched with the potential PET-MAD (PET-MAD-S 1.6, learned from r²SCAN without spin), with D3(BJ) added. From 2 choices of reacting atoms it relaxed 609 poses with the bonds half made, tried to climb from 48 of them to saddles, and drove the bonds from 60 other starts, and found 39 paths, repeats included. Some of those tries were on this slab with its other bare atoms of group IV capped by H, since the potential can let them catch the fragments. A saddle from there was only a first guess on the bare slab. 2 of the lowest paths were then tried in DFT. A path, or another reaction altogether, may exist.", "zero_point_terms": "They are harmonic, from the vibrations of 11 atoms at and around the reacting bonds, with all the others held. Each is for r²SCAN+rVV10's own states, and needn't suit a method whose value is between others.", "warnings": "The optimiser's points go through the program's interface for dynamics, which can warn of a trajectory's energy whenever the search jumps to an unrelated structure. A real change of electronic state at a given structure shows against its single point, and is then listed as a doubt."}, "known_errors": ["This sort of step missed our check against measurements. Against 3 measured activation energies of hydrides' and HCl's sticking on Si(001) and Ge(001), with zero-point terms added and the lowest of our mechanisms for each, r²SCAN+rVV10 was off by 0.33 eV on average (98% of their mean size), and too low in each. On the same structures the error was 0.26 eV (77%) in HSE06-D3(BJ), 0.21 eV (62%) in rev-vdW-DF2, 0.19 eV (57%) in RPBE. An apparent activation energy of sticking is only a rough measure of the saddle's energy from the gas.", "In 94 random steps of this kind, a second search with two to four times the tries found a path more than 0.1 eV lower, or one with no barrier, in 6, where barriers averaged 1.0 eV. Six slower ones hadn't ended, and neither search can find a mechanism that wasn't among its routes.", "On our structures, mostly of non-metals, VASP's single points repeated 133 of r²SCAN+rVV10's barriers to 0.008 eV on average (1% of their mean size), and 159 reaction energies to 0.012 eV (1%). A finer k-mesh moved such values by under 0.01 eV on average (under 1%), and by 0.17 eV at most.", "Energies are electronic ones, extrapolated to no smearing, with no zero-point, thermal or entropy terms and no spin–orbit coupling. They hold for this slab and coverage, and the slab's size wasn't varied for this case."], "doubts": ["Some of these results are doubtful; see the notes after them."], "reacting_bonds": {"where_the_product's_search_began": "SbH₂ goes to a surface Si atom and H to the other", "bonds_to_form": ["Sb269–Si3", "H270–Si4"], "bonds_to_break": ["Sb269–H270"]}, "outcome": "No path for this step was found, so the barrier is unknown. One search ended thus: “The search hadn't ended after 540 DFT calculations.” The product is the lowest that a separate search with the potential found, relaxed by DFT.", "values": [{"quantity": "barrier", "definition": "No path was found.", "eV": null}, {"quantity": "reaction energy", "definition": "The energy of the surface after the step less that of the reactants apart. It's negative where the step releases energy. The surface after is the lowest of 2 relaxed forms.", "eV": {"r²SCAN+rVV10": -2.52, "HSE06-D3(BJ)": -2.67, "rev-vdW-DF2": -2.3, "RPBE": -1.95}, "agreement": "The slab's 3 methods with dispersion agree on the sign, and span 0.37 eV, or 15% of r²SCAN+rVV10's value. RPBE, without dispersion, has the same sign as r²SCAN+rVV10.", "zero_point_term_to_add_eV": {"r²SCAN+rVV10": 0.08}}], "notes": ["HSE06-D3(BJ)'s values are less sure, since the program warned of the surface before the step and the surface after the step (dispersion reference change)."], "states": {"about": "All of these are r²SCAN+rVV10's, unless a key names another method. An atom's number is its place in the cell, and a bonded neighbour is any atom within about 1.3 times the sum of the covalent radii, which at a saddle can be a mere contact. Energies count from the surface before the step, with any arriving gas far away. Stiff vibrations are the harmonic ones above 1300 cm⁻¹, of the atoms around the reacting bonds alone. Bader's charges are left out where their basins were doubtful, and on a slab with covalent bonds between like atoms, where their signs can mislead. Löwdin's are on another scale, and are too positive by the electrons that their orbitals miss, as their mean shows. A slab's gap and edges are those of the whole thin slab at its k-points, surface states and underside included, so they aren't the material's own. Those points omit Γ, so they can overstate even the slab's gap, and serve only to compare states. Where a molecule has no bound empty level, its LUMO is a state of its box. The dipole is the whole cell's, and is positive where its positive end is on top.", "in_order": [{"state": "the surface before the step", "is": "a minimum", "bonded_neighbours_Å": {"Si3": "Si4 2.31, Si27 2.44, Si31 2.46", "Si4": "Si3 2.31, Si28 2.35, Si32 2.43, Si59 2.86"}, "loewdin_charges_e": {"Si3": -0.09, "Si4": 0.18, "mean of all atoms": 0.04}, "gap_eV": {"r²SCAN+rVV10": 0.39, "HSE06-D3(BJ)": 0.65}, "band_edges_from_the_vacuum_eV": {"r²SCAN+rVV10": {"highest_filled": -5.05, "lowest_empty": -4.66}, "HSE06-D3(BJ)": {"highest_filled": -5.15, "lowest_empty": -4.49}}, "dipole_e_Å": -0.39}, {"state": "the arriving gas", "is": "a molecule of SbH₃", "lengths_Å": {"Sb269–H270": 1.71}, "stiff_vibrations_per_cm": [1952, 1958, 1958], "bonded_neighbours_Å": {"Sb269": "H272 1.71, H271 1.71, H270 1.71", "H270": "Sb269 1.71"}, "loewdin_charges_e": {"Sb269": 0.31, "H270": -0.06, "mean of all atoms": 0.04}, "homo_lumo_gap_eV": {"r²SCAN+rVV10": 6.06, "HSE06-D3(BJ)": 6.45}}, {"state": "the surface after the step", "is": "a minimum", "energy_eV": -2.52, "lengths_Å": {"Sb269–Si3": 2.6, "H270–Si4": 1.49, "Sb269–H270": 4.0}, "stiff_vibrations_per_cm": [1902, 1932, 2151], "bonded_neighbours_Å": {"Si3": "Si4 2.42, Si27 2.43, Si31 2.46, Sb269 2.60", "Si4": "H270 1.49, Si3 2.42, Si28 2.42, Si32 2.45", "Sb269": "H272 1.71, H271 1.72, Si3 2.60", "H270": "Si4 1.49"}, "loewdin_charges_e": {"Si3": 0.03, "Si4": 0.17, "Sb269": 0.27, "H270": -0.04, "mean of all atoms": 0.04}, "gap_eV": {"r²SCAN+rVV10": 0.4, "HSE06-D3(BJ)": 0.67}, "band_edges_from_the_vacuum_eV": {"r²SCAN+rVV10": {"highest_filled": -5.0, "lowest_empty": -4.6}, "HSE06-D3(BJ)": {"highest_filled": -5.1, "lowest_empty": -4.43}}, "dipole_e_Å": -0.24}]}, "structures": {"about": "Positions in Å of the reacting groups and the atoms that hold them, with the vacuum along +z. The slab is periodic in its plane, so two bonded atoms may be printed a cell apart. The minima and saddles are r²SCAN+rVV10's.", "the surface before the step": "Si3 8.34 15.02 15.03; Si4 10.56 14.94 14.41; Si27 7.72 13.15 13.57; Si28 11.49 12.93 13.62; Si31 7.79 17.10 13.84; Si32 11.43 17.12 13.80; Si59 9.61 13.39 12.20", "the surface after the step": "Si3 8.39 15.02 14.92; Si4 10.81 14.98 14.91; Si27 7.74 13.15 13.52; Si28 11.44 13.05 13.60; Si31 7.80 17.12 13.80; Si32 11.42 17.08 13.82; Si59 9.63 13.38 12.15; Sb269 7.41 15.20 17.32; H270 11.28 15.01 16.33; H271 5.83 15.03 16.68; H272 7.52 13.51 17.57"}, "notes_on_the_results": {"doubts": ["Each slab's structure was made without spin, and wasn't made again where a single point found a lower state, to keep the steps buckled. ", "One of the potential's lowest adsorbed complexes reacted as DFT relaxed it, by this step or another, so there may be a way with no barrier, or a deeper well before the saddle."]}, "run_times": ["relaxations with the learned potential PET-MAD and D3(BJ) (268 atoms): 100 s on 8 vCPUs (AMD EPYC).", "r²SCAN+rVV10 relaxation in our DFT code, with the learned potential PET-MAD choosing the steps, 11 runs (268 to 272 atoms): 208 to 1,347 s each on 16 vCPUs (AMD EPYC, Intel Xeon).", "a run of our DFT code that needed more memory, 14 runs (268 to 272 atoms): 148 to 728 s each on 16 vCPUs (AMD EPYC, AMD EPYC 9755, Intel Xeon, Intel Xeon 6975P-C).", "r²SCAN+rVV10 single point in our DFT code, with a search for lower electronic states, 11 runs (268 to 272 atoms): 359 to 2,978 s each on 32 vCPUs (AMD EPYC, AMD EPYC 9755, Intel Xeon).", "search for the step's paths with the learned potential PET-MAD and D3(BJ), 4 runs (272 to 298 atoms): 3,657 to 17,500 s each on 16 vCPUs (AMD EPYC).", "r²SCAN+rVV10 relaxation of a molecule in our DFT code, with the learned potential PET-MAD choosing the steps (4 atoms): 17 s on 8 vCPUs (AMD EPYC).", "r²SCAN+rVV10 single point of a molecule in our DFT code, with a search for lower electronic states (4 atoms): 16 s on 8 vCPUs (AMD EPYC).", "r²SCAN+rVV10 search for saddles and their ends in our DFT code, with the learned potential PET-MAD choosing the steps, 2 runs (272 atoms): 25,570 to 34,215 s each on 16 vCPUs (AMD EPYC).", "search for the lowest product with the learned potential PET-MAD and D3(BJ) (272 atoms): 910 s on 16 vCPUs (AMD EPYC).", "rev-vdW-DF2 single point of a molecule in our DFT code, with a search for lower electronic states (4 atoms): 13 s on 8 vCPUs (AMD EPYC).", "RPBE single point of a molecule in our DFT code, with a search for lower electronic states (4 atoms): 8 s on 8 vCPUs (AMD EPYC).", "HSE06-D3(BJ) single point of a molecule in our DFT code, with a search for lower electronic states (4 atoms): 15 s on 8 vCPUs (AMD EPYC).", "rev-vdW-DF2 single point in our DFT code, with a search for lower electronic states, 3 runs (268 to 272 atoms): 178 to 402 s each on 32 vCPUs (AMD EPYC, Intel Xeon).", "RPBE single point in our DFT code, with a search for lower electronic states, 3 runs (268 to 272 atoms): 358 to 672 s each on 16 vCPUs (AMD EPYC, Intel Xeon).", "HSE06-D3(BJ) single point in our DFT code, with a search for lower electronic states (268 atoms): 55 s on one H200.", "HSE06-D3(BJ) single point in our DFT code, with a search for lower electronic states, 2 runs (272 atoms): 62 to 79 s each on one H100.", "r²SCAN+rVV10 force constants by finite differences in our DFT code, 3 runs (268 to 272 atoms): 1,745 to 4,168 s each on 16 vCPUs (AMD EPYC, Intel Xeon).", "r²SCAN+rVV10 force constants by finite differences in our DFT code (4 atoms): 52 s on 8 vCPUs (AMD EPYC)."]}